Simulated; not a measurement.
{"formula": "Mg5Pt4Ge", "space_group": "P4/mmm", "property": "Bader charges", "method": {"name": "r²SCAN, with Bader's analysis of the density", "program": "our DFT code", "known_error": "In our tests on over 100 crystals, our DFT code's and VASP's mean charges of an element differed by 0.01 e in the median, and by about 0.3 e at most, in perchlorates, where our DFT code's match a calculation with all the electrons."}, "notes": ["Sites are numbered by element in the order of the structure's list, and are given only where an element's atoms differ by 0.05 e or more.", "A Bader charge is not an oxidation state: in a salt it's usually smaller, and in an alloy it also counts how the atoms share the space.", "Our own script averages the atoms' charges, and gives any maximum of the density on a bond between two like atoms of a non-metal or metalloid to those atoms.", "Electrons between the atoms, as in an electride, count as an atom's unless the density has a maximum there.", "The values leave out spin–orbit coupling."], "caution": "The crystal's structure or ground state is in some doubt; see the notes after the results.", "structure": {"cell": {"a": 3.211, "c": 15.554}, "sites": [["Mg", "1a", 0, 0, 0], ["Mg", "2g", 0, 0, 0.1942], ["Mg", "2g", 0, 0, 0.3877], ["Pt", "2h", 0.5, 0.5, 0.0969], ["Pt", "2h", 0.5, 0.5, 0.2934], ["Ge", "1d", 0.5, 0.5, 0.5]], "relaxed_in": "r²SCAN", "starting_structure": "a calculated one from the Alexandria database"}, "values": {"mean_charges_e": {"Mg": 1.62, "Pt": -1.73, "Ge": -1.19}, "charges_of_unlike_sites_e": {"Pt1": -1.64, "Pt2": -1.82}, "mean_basin_volumes_Å3": {"Mg": 5.3, "Pt": 26.8, "Ge": 26.9}}, "ground_state": {"method": "r²SCAN", "program": "our DFT code", "energy_above_hull_meV_per_atom": 77, "magnetic_order": "none"}, "notes_on_the_results": {"notes": ["The remaining notes are on the crystal's structure and ground state.", "Started from a learned potential's guess instead, DFT relaxes the crystal into another form, with space group P4/mmm and 16.12 Å³ per atom, which is 32 meV per atom lower, and which the energy above the hull doesn't count."]}, "run_times": {"this_property": ["Our DFT code, r²SCAN single point with Bader charges (10 atoms, 576 k-points): 21 s on 4 vCPUs (AMD EPYC)."]}}